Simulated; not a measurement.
{"formula": "NiSbSe", "space_group": "P2_13", "property": "electric field gradients and quadrupole couplings", "method": {"name": "r²SCAN", "program": "our DFT code", "known_error": "In our tests on 74 crystals, 83 quadrupole couplings of various elements lay typically 10% from the measured ones, and within 25% four times in five, though small ones can be far off."}, "notes": ["The gradients are for atoms at rest. Vzz is the tensor's principal value of largest size. A coupling is the size of eQVzz/h, for the isotope's tabulated quadrupole moment Q (Stone, IAEA, INDC(NDS)-0833, 2021).", "Spin–orbit coupling is left out, which can move the gradients at and beside Sb. In our tests it moved some heavy elements' by next to nothing, and Bi's in Bi₂Se₃ by over half.", "The gradient at Ni is less sure than the known error says. In our repeats of gradients over 0.3 × 10²¹ V/m² that passed our other checks, our DFT code's and VASP's sizes differed by over a quarter at 17 of 48 sites of Ni and 12 of 44 of Ir, against 4% of all others."], "caution": "Some of these results are doubtful; see the notes after them.", "values": {"sites": {"Ni": {"Vzz_1e21_V_per_m2": -1.02, "asymmetry": 0.0, "isotope": "61Ni", "quadrupole_coupling_size_MHz": 3.98, "highest_NQR_line_MHz": 1.99}, "Sb": {"Vzz_1e21_V_per_m2": 30.1, "asymmetry": 0.0, "Vzz_axis": "along ⟨111⟩ (towards a neighbouring Se)", "isotope": "121Sb", "quadrupole_coupling_size_MHz": 395, "highest_NQR_line_MHz": 118}, "Se": {"Vzz_1e21_V_per_m2": 6.73, "asymmetry": 0.0}}}, "structure": {"cell": {"a": 6.101}, "sites": [["Ni", "4a", 0.2578, 0.2578, 0.2578], ["Sb", "4a", 0.6209, 0.6209, 0.6209], ["Se", "4a", 0.8737, 0.8737, 0.8737]], "relaxed_in": "r²SCAN", "starting_structure": "a measured one from the Crystallography Open Database"}, "ground_state": {"method": "r²SCAN", "program": "our DFT code", "energy_above_hull_meV_per_atom": 0, "magnetic_order": "none"}, "notes_on_the_results": {"notes": ["Among the atoms of Sb, Vzz lies along 4 different directions.", "By Löwdin's projections, Sb's p orbital along the axis of Vzz holds 0.81 electrons, and the two across it 1.14 each on average. These counts move charge from anions to cations, so they compare only between sites with like neighbours, and to about 0.03 electron. In our tests such counts followed large changes of a gradient, but not always those of about 10%.", "At Ni and Se, a coarser mesh of k-points may change the gradient by up to a quarter, or by 0.04 × 10²¹ V/m² where it is small."]}, "run_times": {"this_property": ["Our DFT code, r²SCAN single point with electric field gradients, 2 runs (12 atoms): 38 s (432 k-points) and 60 s (864 k-points) on 4 vCPUs (AMD EPYC).", "Our DFT code, r²SCAN single point (12 atoms, 432 k-points): 51 s on 4 vCPUs (AMD EPYC).", "Together these used 9.9 vCPU-minutes."]}}